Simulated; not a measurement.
{"formula": "CuGe3As4", "space_group": "Pmn2_1", "property": "electric field gradients and quadrupole couplings", "method": {"name": "r²SCAN", "program": "dft", "known_error": "In our tests on 74 crystals, 83 quadrupole couplings of various elements lay typically 10% from the measured ones, and within 25% four times in five, though small ones can be far off."}, "notes": ["The gradients are for atoms at rest. Vzz is the tensor's principal value of largest size. A coupling is the size of eQVzz/h, for the isotope's tabulated quadrupole moment Q (Stone, IAEA, INDC(NDS)-0833, 2021). A site's number counts its element's sites in the structure's order."], "values": {"sites": {"Cu": {"Vzz_1e21_V_per_m2": -1.72, "asymmetry": 0.13, "Vzz_axis": "at 28° to its shortest bond (to As)", "isotope": "63Cu", "quadrupole_coupling_size_MHz": 9.17, "highest_NQR_line_MHz": 4.6}, "Ge1": {"Vzz_1e21_V_per_m2": -0.76, "asymmetry": 0.54, "isotope": "73Ge", "quadrupole_coupling_size_MHz": 3.61, "highest_NQR_line_MHz": 0.588}, "Ge2": {"Vzz_1e21_V_per_m2": -2.75, "asymmetry": 0.41, "isotope": "73Ge", "quadrupole_coupling_size_MHz": 13.0, "highest_NQR_line_MHz": 2.14}, "As1": {"Vzz_1e21_V_per_m2": -18.2, "asymmetry": 0.39, "isotope": "75As", "quadrupole_coupling_size_MHz": 137, "highest_NQR_line_MHz": 70.0}, "As2": {"Vzz_1e21_V_per_m2": -19.6, "asymmetry": 0.33, "isotope": "75As", "quadrupole_coupling_size_MHz": 147, "highest_NQR_line_MHz": 75.1}, "As3": {"Vzz_1e21_V_per_m2": -12.5, "asymmetry": 0.17, "isotope": "75As", "quadrupole_coupling_size_MHz": 94.1, "highest_NQR_line_MHz": 47.3}}}, "structure": {"cell": {"a": 8.446, "b": 6.628, "c": 6.411}, "sites": [["Cu", "2a", 0, 0.1695, 0], ["Ge", "2a", 0, 0.8197, 0.4972], ["Ge", "4b", 0.2479, 0.3265, 0.4953], ["As", "2a", 0, 0.171, 0.368], ["As", "2a", 0, 0.8312, 0.8828], ["As", "4b", 0.2403, 0.3198, 0.8815]], "relaxed_in": "r²SCAN", "starting_structure": "a calculated one from the Alexandria database"}, "ground_state": {"method": "r²SCAN", "program": "dft", "energy_above_hull_meV_per_atom": 74, "magnetic_order": "none"}, "notes_on_the_results": {"notes": ["Among the atoms of Cu, Vzz lies along 2 different directions.", "By Löwdin's projections, Cu's d orbitals hold 9.75 electrons, and dxy + dx²−y² − (dxz + dyz)/2 − dz² is −0.01, with z along the axis of Vzz. These counts move charge from anions to cations, so they compare only between sites with like neighbours, and to about 0.03 electron. A positive imbalance makes Vzz more positive, but uneven p orbitals, which aren't counted, often outweigh it.", "At Ge1, Ge2, As1, As2 and As3, a coarser mesh of k-points may change the gradient by up to a quarter, or by 0.04 × 10²¹ V/m² where it is small."]}, "run_times": {"this_property": ["r²SCAN single point with electric field gradients, 2 runs (16 atoms): 22 s (240 k-points) and 34 s (500 k-points) on 16 vCPUs (AMD EPYC).", "r²SCAN single point (16 atoms, 240 k-points): 33 s on 16 vCPUs (Intel Xeon).", "Together these used 24 vCPU-minutes."]}}